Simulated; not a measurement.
{"formula": "ScInSn", "space_group": "Cmcm", "property": "relaxed structure and formation energy", "method": {"name": "r²SCAN", "program": "dft", "known_error": "On alloys and other crystals with few anions or none in our tests, it missed measured formation enthalpies by 0.05 eV per atom and volumes by 1.5% on average. Its competing phases and elements may have used one too. Put on one zero, their energies agreed within 0.13 meV per atom in nine of ten, but about one magnetic run in fifty ended in another state."}, "notes": ["A learned potential took the relaxation's first steps, and DFT finished it. No distortion of lower symmetry was looked for, except any that an order of spins or orbitals brings, so the crystal may be unstable against one.", "The values with spin–orbit coupling rest on a further run, with no atom moved. All the others leave it out.", "The hull is built from a list of measured and predicted phases of these elements, in the same method. Most of those were relaxed by a learned potential and then loosely by DFT, which in a few left the potential's cell as it was.", "In our tests the cohesive energies of 22 transition metals missed by 0.4 eV per atom on average, and a compound carries its elements' errors in proportion.", "The states at the Fermi level are averaged over about 0.1 eV.", "Our list of phases has no other structure of this formula, so none was compared.", "r²SCAN puts grey tin, the reference for Sn, about 0.1 eV per atom too far below white tin, the metal (against the real difference in Mehl et al., arXiv:2010.07168). So a metal's formation energy can be about 0.1 eV too high for each Sn atom, as our fit to measured intermetallics also finds, with a wide scatter. That changes its energy above the hull only where elemental Sn is a competing phase."], "values": {"formation_energy_eV_per_atom": -0.478, "energy_above_hull_meV_per_atom": 11, "cohesive_energy_eV_per_atom": 3.71, "band_gap_eV": 0.0, "states_at_fermi_level_per_eV_per_atom": 0.52, "unenhanced_sommerfeld_coefficient_mJ_per_K2_per_mol_of_atoms": 1.23, "density_g_per_cm3": 6.65, "volume_Å3_per_atom": 23.19, "magnetic_order": "none", "formation_energy_with_spin_orbit_eV_per_atom": -0.479, "band_gap_with_spin_orbit_eV": 0.0, "states_at_fermi_level_with_spin_orbit_per_eV_per_atom": 0.52, "dimensions_of_bonding": 3, "is_polar": false, "nearest_neighbours_Å": {"In–In": 3.0, "Sc–Sn": 3.01}, "neighbours": {"Sc": "6 Sn (4 at 3.01 and 2 at 3.28 Å), 4 In (2 at 3.22 and 2 at 3.32 Å) and 2 Sc at 3.47 Å [cuboctahedron]", "In": "4 In at 3.00 Å, 4 Sc (2 at 3.22 and 2 at 3.32 Å) and 4 Sn (2 at 3.41 and 2 at 3.55 Å) [distorted cuboctahedron]", "Sn": "6 Sc (4 at 3.01 and 2 at 3.28 Å), 2 Sn at 3.06 Å and 4 In (2 at 3.41 and 2 at 3.55 Å) [cuboctahedron]"}, "lowest_mixture_of_other_formulas": [{"formula": "ScIn3", "space_group": "Pm-3m", "share_of_atoms": 0.444, "formation_energy_eV_per_atom": -0.396, "structure_is_from": "the Materials Project"}, {"formula": "ScSn2", "space_group": "I4_1/amd", "share_of_atoms": 0.333, "formation_energy_eV_per_atom": -0.473, "structure_is_from": "the Materials Project"}, {"formula": "ScSn", "space_group": "I4_1/amd", "share_of_atoms": 0.222, "formation_energy_eV_per_atom": -0.695, "structure_is_by_analogy": true}], "energy_above_that_mixture_meV_per_atom": 11}, "structure": {"cell": {"a": 4.268, "b": 15.475, "c": 4.214}, "sites": [["Sc", "4c", 0, 0.089, 0.25], ["In", "4c", 0, 0.7449, 0.25], ["Sn", "4c", 0, 0.4284, 0.25]], "relaxed_in": "r²SCAN", "before_relaxation": {"source": "a calculated one from the Alexandria database", "space_group": "Cmcm", "cell": {"a": 4.307, "b": 15.49, "c": 4.225}, "sites": [["Sc", "4c", 0, 0.0882, 0.25], ["In", "4c", 0, 0.7461, 0.25], ["Sn", "4c", 0, 0.4278, 0.25]]}}, "notes_on_the_results": {"notes": ["The formation energy is relative to hcp Sc (ferromagnetic in r²SCAN, unlike the real metal; the moments lower it by about 40 meV per atom), tetragonal In and grey Sn.", "The relaxed crystal is itself among the listed phases, one from Alexandria.", "No lower state came from starting with parallel or opposed spins."]}, "run_times": {"relaxation_and_ground_state": ["The learned potential PET-MAD, first guess at the structure, which DFT may not use (6 atoms): 8 s on 4 vCPUs (Intel Xeon).", "r²SCAN single point, 9 runs: from 9 s (6 atoms, 288 k-points, light settings) to 23 s (6 atoms, 672 k-points) on 4 vCPUs (AMD EPYC), summing to 2.2 min.", "r²SCAN single point, 3 runs (12 atoms, 144 k-points, spin-polarised, light settings): 10 to 12 s each on 16 vCPUs (AMD EPYC), summing to 33 s.", "r²SCAN relaxation (6 atoms, 280 k-points, 6 steps): 26 s on 4 vCPUs (AMD EPYC).", "r²SCAN single point with band energies (6 atoms, 336 k-points, bands at 286 k-points): 9 s on 16 vCPUs (AMD EPYC).", "r²SCAN single point with density of states (6 atoms, 189 k-points, 1,512-point k-mesh for the density of states): 11 s on 4 vCPUs (AMD EPYC).", "r²SCAN+SOC single point with density of states (6 atoms, 189 k-points, 1,512-point k-mesh for the density of states): 23 s on 16 vCPUs (AMD EPYC).", "Together these used 29 vCPU-minutes."]}}